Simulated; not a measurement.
{"formula": "AcMnGeO5", "space_group": "C2/c", "property": "relaxed structure and formation energy", "method": {"name": "r²SCAN+U (U = 1.7 eV on Mn)", "program": "dft", "known_error": "On oxides and halides with a U in our tests, it missed measured formation enthalpies by 0.03 eV per atom and volumes by 1% on average."}, "notes": ["The values with spin–orbit coupling rest on a further run, with no atom moved and the spins started along c. All the others leave it out.", "The hull is built from a list of measured and predicted phases of these elements, in the same method. Most of those were relaxed by a learned potential and then loosely by DFT, which in a few left the potential's cell as it was.", "The energies of the metals with a U, and of O₂, F₂ and Cl₂, each have a shift that is fitted to measured formation enthalpies.", "A label such as O1 counts that element's sites, in the structure's order.", "Actinium has no stable isotope, so this crystal is radioactive.", "Its gap is called direct or indirect in the zone of the magnetic cell, which is twice as large as the crystal's primitive cell and folds its bands.", "In our tests on oxides, the gap in r²SCAN with a U missed measured ones by 0.5 eV on average, and was about as often too wide as too narrow.", "r²SCAN+U can choose the wrong magnetic order, or give one to a crystal that really has none."], "caution": "Some of these results are doubtful; see the notes after them.", "values": {"formation_energy_eV_per_atom": -2.644, "energy_above_hull_meV_per_atom": 0, "band_gap_eV": 2.26, "gap_is_direct": false, "least_direct_gap_eV": 2.49, "density_g_per_cm3": 6.78, "volume_Å3_per_atom": 13.3, "magnetic_order": "antiferromagnetic", "kind_of_order_is_decided_in_this_method": true, "net_moment_μB_per_formula_unit": 0.0, "formation_energy_with_spin_orbit_eV_per_atom": -2.642, "band_gap_with_spin_orbit_eV": 2.26, "dimensions_of_bonding": 3, "is_polar": false, "nearest_neighbours_Å": {"Ge–O": 1.76, "Mn–O": 1.85, "Ac–O": 2.51}, "neighbours": {"Mn": "6 O (2 at 1.85, 2 at 1.99 and 2 at 2.42 Å) [MnO₆ octahedron, uneven bonds, angles 86 to 94°]", "Ac": "9 O at 2.51 to 2.83 Å", "Ge": "4 O (2 at 1.76 and 2 at 1.77 Å) [GeO₄ tetrahedron, angles 104 to 117°]", "O1": "2 Mn at 1.85 Å (139° apart) and 1 Ac at 2.51 Å", "O2": "1 Ge at 1.77 Å, 1 Mn at 1.99 Å (Ge–O–Mn 121°) and 2 Ac at 2.58 and 2.75 Å", "O3": "1 Ge at 1.76 Å, 1 Mn at 2.42 Å and 2 Ac at 2.66 and 2.83 Å"}, "shortest_distances_of_other_pairs_Å": {"Mn–Ge": 3.27, "Ac–Ge": 3.3, "Mn–Mn": 3.47, "Mn–Ac": 3.61}, "lowest_mixture_of_other_formulas": [{"formula": "Ac2Ge2O7", "space_group": "P1", "share_of_atoms": 0.688, "formation_energy_eV_per_atom": -2.91, "structure_is_by_analogy": true}, {"formula": "Mn2O3", "space_group": "Pbca", "share_of_atoms": 0.312, "formation_energy_eV_per_atom": -2.018, "structure_is_from": "the Materials Project"}], "energy_above_that_mixture_meV_per_atom": -13}, "structure": {"cell": {"a": 7.002, "b": 9.241, "c": 6.934, "beta": 108.46}, "sites": [["Mn", "4a", 0, 0, 0], ["Ac", "4e", 0, 0.3423, 0.25], ["Ge", "4e", 0, 0.6996, 0.25], ["O", "4e", 0, 0.071, 0.25], ["O", "8f", 0.1149, 0.1907, 0.6096], ["O", "8f", 0.1599, 0.4136, 0.9353]], "relaxed_in": "r²SCAN+U (U = 1.7 eV on Mn)", "before_relaxation": {"source": "a guess, made by putting other elements into another crystal's structure, and relaxing or resizing it with learned potentials", "space_group": "P-1", "cell": {"a": 5.765, "b": 5.844, "c": 7.049, "alpha": 99.25, "beta": 105.45, "gamma": 106.77}, "sites": [["Mn", "1a", 0, 0, 0], ["Mn", "1b", 0, 0, 0.5], ["Ac", "2i", 0.3161, 0.6501, 0.2747], ["Ge", "2i", 0.332, 0.7064, 0.7677], ["O", "2i", 0.0878, 0.9557, 0.2635], ["O", "2i", 0.1236, 0.6874, 0.9094], ["O", "2i", 0.2562, 0.4332, 0.5762], ["O", "2i", 0.315, 0.9303, 0.6266], ["O", "2i", 0.3602, 0.2478, 0.0675]]}}, "notes_on_the_results": {"notes": ["DFT reaches this structure both by itself and after a learned potential has taken the relaxation's first steps. No distortion of lower symmetry was looked for, except any that an order of spins or orbitals brings, so the crystal may be unstable against one.", "The crystal's relaxation began in space group P-1 with 16 atoms in the primitive cell, and ended within 0.03 Å of the higher symmetry of space group C2/c.", "Through its 6 O, Mn shares edges with 4 Ac, and corners with 2 Mn (Mn–O–Mn 139°), 2 Ac and 4 Ge. Through its 9 O, Ac shares edges with 4 Mn, 4 Ac and 3 Ge, and corners with 2 Mn and 2 Ge. Through its 4 O, Ge shares edges with 3 Ac, and corners with 4 Mn and 2 Ac.", "The formation energy is relative to Mn's fitted energy, fcc Ac, diamond Ge and O₂'s fitted energy.", "No other structure of this formula was found to lie lower.", "Occupations of the d shells' natural orbitals, out of 1 for each spin, with U = 1.7 eV on Mn: Mn, majority 1.00, 0.99 × 2, 0.98, 0.43 and minority 0.26, 0.11 × 2, 0.09, 0.04.", "The electrons with a U may settle in several states, and this is the lowest that a search found in this cell."]}, "run_times": {"relaxation_and_ground_state": ["The learned potential PET-OMat, first guess at the structure, which DFT may not use (16 atoms): 13 s on 4 vCPUs (AMD EPYC).", "r²SCAN+U single point, 15 runs (spin-polarised): from 14 s (16 atoms, 48 k-points) to 2.1 min (32 atoms, 24 k-points, light settings) on 16 vCPUs, summing to 13 min.", "r²SCAN+U single point, 6 runs (spin-polarised, light settings): from 44 s (32 atoms, 12 k-points) to 89 s (16 atoms, 45 k-points) on 4 vCPUs (Intel Xeon), summing to 6.8 min.", "r²SCAN+U search for the lowest filling of the orbitals, 3 runs (spin-polarised, light settings): from 38 s (16 atoms, 18 k-points) to 61 s (16 atoms, 12 k-points) on 4 vCPUs (Intel Xeon), summing to 2.5 min.", "r²SCAN+U relaxation, 6 runs (spin-polarised): from 1.9 min (16 atoms, 36 k-points, 9 steps) to 10 min (32 atoms, 24 k-points, 18 steps) on 16 vCPUs (Intel Xeon), summing to 28 min.", "r²SCAN+U single point with band energies, 3 runs (32 atoms, spin-polarised): from 32 s (16 k-points, bands at 14 k-points) to 1.8 min (96 k-points, bands at 80 k-points) on 16 vCPUs (Intel Xeon), summing to 4.0 min.", "r²SCAN+U+SOC single point with band energies (32 atoms, 16 k-points, bands at 14 k-points): 8.0 min on 16 vCPUs (Intel Xeon).", "Together these used 15 vCPU-hours."]}}